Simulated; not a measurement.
{"formula": "AgCrIrO6", "space_group": "P-31c", "property": "orbital make-up of the electronic states", "method": {"name": "r²SCAN, with Löwdin's projections of the states", "program": "our DFT code", "known_error": "In our tests on 61 crystals, our DFT code and VASP agreed within 0.05 eV on a centre and 1 point on a share nine times in ten, but another choice of orbitals often changes a share by 10 to 60% of itself, and typically moves a centre by 0.1 eV, or by 0.3 for an early metal's d and 0.7 for a metal's p."}, "notes": ["Our DFT code projects the states on free atoms' orbitals, made orthogonal by Löwdin's method, and our own script averages over energy, so counts and shares are approximate.", "A shell's centre is the mean energy of the middle 80% of its filled states, over all its element's atoms, and its marks are the means around their 10% and 90% points. Its count includes its share of the bonds, so a formally empty shell has one too.", "What a shell has below the lowest energy that is counted, as in the 2s bands of N, O and F, is left out, so its count can be short.", "Energies are from the Fermi level, and states are counted down to −12 eV. A shell may have gaps between its marks, so its centre is a mean and needn't be a level. Weight in a distant band can pull a mark far out, and the centre too.", "Densities of states are of both spins, and are converged to about 5%, except beside narrow peaks and in dips. Those at the Fermi level are averaged over about 0.1 eV, so beside a steep edge they take in its tail.", "The rest of the states lies in shells that aren't named, such as most elements' outer s, or in no orbital, as between the atoms. Most metals' empty p shells aren't projected on, so their neighbours' counts and shares take in part of that weight.", "These states are calculated without spin–orbit coupling, which would split Ir 5d.", "The remaining notes are on the crystal's structure and ground state.", "Without a U, r²SCAN can turn an insulating oxide or halide with moments into a metal.", "The magnetic orders were compared without spin–orbit coupling, which is strong on Ir, and can change which is lowest.", "r²SCAN can give a metal moments that are too large, or that the real one lacks, and can choose the wrong order."], "caution": "The crystal's structure or ground state is in some doubt; see the notes after the results.", "values": {"filled_shells": {"Ag 4d": {"electrons_per_atom": 9.5, "centre_eV": -2.88, "lower_mark_eV": -5.1, "upper_mark_eV": -1.1}, "Cr 3d": {"electrons_per_atom": 4.0, "centre_eV": -3.33, "lower_mark_eV": -6.7, "upper_mark_eV": -0.4}, "Ir 5d": {"electrons_per_atom": 6.2, "centre_eV": -5.0, "lower_mark_eV": -7.3, "upper_mark_eV": -0.6}, "O 2p": {"electrons_per_atom": 4.8, "centre_eV": -4.01, "lower_mark_eV": -6.9, "upper_mark_eV": -1.2}}, "states_at_the_fermi_level_per_eV_per_atom": 0.46, "mean_states_per_eV_per_atom_in_ranges_from_the_fermi_level": {"−1.5 to 0 eV": 0.56, "−0.3 to 0 eV": 0.52, "0 to 0.3 eV": 0.36, "0 to 1.5 eV": 0.37}, "shares_at_the_fermi_level_percent": {"O 2p": 45, "Cr 3d": 24, "Ir 5d": 15, "Ag 4d": 12, "the rest": 4}, "states_at_the_fermi_level_per_eV_per_atom_of_its_element": {"Ag 4d": 0.52, "Cr 3d": 0.98, "Ir 5d": 0.63, "O 2p": 0.31}}, "structure": {"cell": {"a": 5.069, "c": 9.203}, "sites": [["Ag", "2b", 0, 0, 0], ["Cr", "2c", "1/3", "2/3", 0.25], ["Ir", "2d", "2/3", "1/3", 0.25], ["O", "12i", -0.0052, 0.3726, 0.6375]], "relaxed_in": "r²SCAN", "starting_structure": "a calculated one from the Alexandria database"}, "ground_state": {"method": "r²SCAN", "program": "our DFT code", "energy_above_hull_meV_per_atom": 131, "magnetic_order": "antiferromagnetic"}, "notes_on_the_results": {"notes": ["Within 1.5 eV of the Fermi level the density of states, per eV and atom and averaged over about 0.1 eV, is highest (0.73) at +0.60 eV. It stays above half of that from +0.43 to +1.08 eV. Within 1.5 eV of the Fermi level it is lowest (0.000) at the upper end of that range.", "The remaining notes are on the crystal's structure and ground state.", "In its magnetic order, a distortion strains the crystal by up to 1.8% and shifts atoms by up to 0.06 Å, which is averaged out in the structure that is given."]}, "run_times": {"this_property": ["Our DFT code, r²SCAN single point with density of states (36 atoms, 112 k-points, 728-point k-mesh for the density of states, spin-polarised): 11 min on 16 vCPUs (AMD EPYC)."]}}